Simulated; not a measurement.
{"title": "Si₂H₆(g) → Si₂H₅* + H*, at facing atoms of two dimer rows (bare Si and bare Si) on Si(001)-2×1", "sort": "dissociative adsorption", "process": "epitaxy on Si from the vapour, or its doping, pretreatment or contamination", "equation": "Si₂H₆(g) → Si₂H₅* + H*", "surface": "Si(001)-2×1: rows of dimers, eight to a cell. It is clean. The site is facing atoms of two dimer rows (Si and Si), which are bare. In the equation, * marks a group on the surface.", "molecules": ["disilane"], "series": [{"series": "dissociative adsorption, as the site changes (reaction: Si₂H₆(g) → Si₂H₅* + H*; crystal: Si; face: (001)-2×1; cover of the other sites: none)", "what_changes": "the site", "here": "at facing atoms of two dimer rows (bare Si and bare Si)"}, {"series": "dissociative adsorption, as the reaction changes (crystal: Si; face: (001)-2×1; cover of the other sites: none; at facing atoms of two dimer rows (bare Si and bare Si))", "what_changes": "the reaction", "here": "Si₂H₆(g) → Si₂H₅* + H*"}], "method": {"slab": "The slab has 7 atomic layers, and was built at the bulk's r²SCAN+rVV10 lattice constants. Its lowest two layers are held, as is the underside's ending of H. The top's reconstruction and cover were chosen, and weren't tested against others. For this record DFT relaxed all but the 64 held atoms of the slab's 144 (Si₁₁₂H₃₂), in a periodic cell of 15.37 by 15.37 Å at 90° (2.36 nm²) that is 27.5 Å high.", "dft": "Plane-wave PAW DFT in our DFT code, with a cutoff of 510 eV (around which the plane waves fade out), the single k-point (0.25, 0.25), Gaussian smearing of 0.02 eV and a dipole correction. Each gas is one molecule in a box, at the same cutoff. Structures were converged on r²SCAN+rVV10's own forces, to 0.03 eV/Å unless a doubt says otherwise, by our optimiser, in which a learned potential only chooses the next point. Each energy is then a single point with a search for lower electronic states, magnetic ones included. The values in HSE06-D3(BJ), rev-vdW-DF2 and RPBE are such single points on r²SCAN+rVV10's structures, and not those methods' own minima or saddles. RPBE has no dispersion term, so can put a state that dispersion binds, as it does a large adsorbed molecule, far too high.", "search": "Paths were searched with the potential PET-MAD (PET-MAD-S 1.6, learned from r²SCAN without spin), with D3(BJ) added. From 2 choices of reacting atoms it relaxed 112 poses with the bonds half made, tried to climb from 16 of them to saddles, and drove the bonds from 10 other starts, and found 13 paths, repeats included. 2 of the lowest paths were then tried in DFT. The record gives one that runs downhill from the gas if there is one, and otherwise the lowest, preferring those without side reactions. Each saddle has a negative curvature in DFT, and was followed down on both sides. A lower path, or another reaction altogether, may exist. Any barrier between the gas and the path's start wasn't searched for in DFT.", "zero_point_terms": "They are harmonic, from the vibrations of 16 atoms at and around the reacting bonds, with all the others held. Each is for r²SCAN+rVV10's own states, and needn't suit a method whose value is between others.", "warnings": "The optimiser's points go through the program's interface for dynamics, which can warn of a trajectory's energy whenever the search jumps to an unrelated structure. A real change of electronic state at a given structure shows against its single point, and is then listed as a doubt."}, "known_errors": ["This sort of step missed our check against measurements. Against 3 measured activation energies of hydrides' and HCl's sticking on Si(001) and Ge(001), with zero-point terms added and the lowest of our mechanisms for each, r²SCAN+rVV10 was off by 0.33 eV on average (98% of their mean size), and too low in each. On the same structures the error was 0.26 eV (77%) in HSE06-D3(BJ), 0.21 eV (62%) in rev-vdW-DF2, 0.19 eV (57%) in RPBE. An apparent activation energy of sticking is only a rough measure of the saddle's energy from the gas.", "In 94 random steps of this kind, a second search with two to four times the tries found a path more than 0.1 eV lower, or one with no barrier, in 6, where barriers averaged 1.0 eV. Six slower ones hadn't ended, and neither search can find a mechanism that wasn't among its routes.", "On our structures, mostly of non-metals, VASP's single points repeated 133 of r²SCAN+rVV10's barriers to 0.008 eV on average (1% of their mean size), and 159 reaction energies to 0.012 eV (1%). A finer k-mesh moved such values by under 0.01 eV on average (under 1%), and by 0.17 eV at most.", "Energies are electronic ones, extrapolated to no smearing, with no zero-point, thermal or entropy terms and no spin–orbit coupling. They hold for this slab and coverage, and the slab's size wasn't varied for this case."], "doubts": ["Some of these results are doubtful; see the notes after them."], "reacting_bonds": {"site_and_mechanism": "Si₂H₅ goes to a surface Si atom and H to the other", "bonds_to_form": ["Si146–Si11", "H147–Si10"], "bonds_to_break": ["Si146–H147"]}, "outcome": "One saddle was found on the path.", "values": [{"quantity": "barrier", "definition": "The energy of the saddle less that of the path's start.", "eV": {"r²SCAN+rVV10": 0.02, "HSE06-D3(BJ)": -0.03, "rev-vdW-DF2": 0.03, "RPBE": 0.13}, "agreement": "The slab's 3 methods with dispersion lie on both sides of zero, and span 0.06 eV.", "zero_point_term_to_add_eV": {"r²SCAN+rVV10": 0.0}}, {"quantity": "saddle's energy from the gas", "definition": "The energy of the saddle less that of the reactants apart. It's negative where the saddle lies below the gas's level.", "eV": {"r²SCAN+rVV10": -0.61, "HSE06-D3(BJ)": -0.86, "rev-vdW-DF2": -0.58, "RPBE": 0.26}, "agreement": "The slab's 3 methods with dispersion agree on the sign, and span 0.28 eV, or 46% of r²SCAN+rVV10's value. RPBE, without dispersion, has the opposite sign to r²SCAN+rVV10.", "zero_point_term_to_add_eV": {"r²SCAN+rVV10": 0.03}}, {"quantity": "reverse barrier", "definition": "The energy of the saddle less that of the path's end.", "eV": {"r²SCAN+rVV10": 1.75, "HSE06-D3(BJ)": 1.59, "rev-vdW-DF2": 1.34, "RPBE": 1.47}, "agreement": "The slab's 3 methods with dispersion span 0.41 eV, or 23% of r²SCAN+rVV10's value.", "zero_point_term_to_add_eV": {"r²SCAN+rVV10": -0.01}}, {"quantity": "largest rise", "definition": "Each method's own largest rise from one state to a later one, between the reactants and the products, among the states that it calculated. In r²SCAN+rVV10 it's from the path's start to the saddle.", "eV": {"r²SCAN+rVV10": 0.02, "HSE06-D3(BJ)": 0.0, "rev-vdW-DF2": 0.03, "RPBE": 0.26}, "agreement": "The slab's 3 methods with dispersion span 0.03 eV.", "zero_point_term_to_add_eV": {"r²SCAN+rVV10": 0.0}}, {"quantity": "adsorption energy", "definition": "The energy of the path's start less that of the reactants apart. It's negative where the gas binds, before it reacts. Only places near the reacting sites were searched.", "eV": {"r²SCAN+rVV10": -0.63, "HSE06-D3(BJ)": -0.83, "rev-vdW-DF2": -0.61, "RPBE": 0.14}, "agreement": "The slab's 3 methods with dispersion agree on the sign, and span 0.22 eV, or 35% of r²SCAN+rVV10's value. RPBE, without dispersion, has the opposite sign to r²SCAN+rVV10.", "zero_point_term_to_add_eV": {"r²SCAN+rVV10": 0.02}}, {"quantity": "reaction energy", "definition": "The energy of the path's end less that of the reactants apart. It's negative where the step releases energy. The product is the minimum in which this path ends, relaxed again from a start with unpaired spins, and may not be the lowest.", "eV": {"r²SCAN+rVV10": -2.36, "HSE06-D3(BJ)": -2.45, "rev-vdW-DF2": -1.92, "RPBE": -1.21}, "agreement": "The slab's 3 methods with dispersion agree on the sign, and span 0.53 eV, or 22% of r²SCAN+rVV10's value. RPBE, without dispersion, has the same sign as r²SCAN+rVV10.", "zero_point_term_to_add_eV": {"r²SCAN+rVV10": 0.03}}], "rate_constants": {"about": "log₁₀ of rates in s⁻¹ over one saddle at one site, by harmonic transition-state theory. Each takes its method's energies, and r²SCAN+rVV10's quantum vibrations of the atoms that the zero-point terms cover, with those under 50 cm⁻¹ raised to that. The spread is that of the methods with dispersion. It isn't the whole error, since tunnelling, other paths, anharmonic motion and the other atoms' entropy are left out. None is given where a barrier is too low for the theory, or from a molecule that the method binds by under 3kT. They haven't been checked against measurements, and aren't rates of growth or etching.", "tables": [{"of": "From the gas over the saddle. It's for a free site and an ideal gas at 1 Torr, and holds while adsorbed molecules mostly desorb again. None is given where they would mostly fill the site.", "rates": [{"celsius": 600, "log10_per_second": {"r²SCAN+rVV10": 4.6, "HSE06-D3(BJ)": null, "rev-vdW-DF2": 4.4, "RPBE": -0.4}}, {"celsius": 800, "log10_per_second": {"r²SCAN+rVV10": 4.1, "HSE06-D3(BJ)": null, "rev-vdW-DF2": 4.0, "RPBE": 0.0}}, {"celsius": 1000, "log10_per_second": {"r²SCAN+rVV10": 3.8, "HSE06-D3(BJ)": null, "rev-vdW-DF2": 3.7, "RPBE": 0.4}}]}, {"of": "Backwards from the path's end over the saddle.", "rates": [{"celsius": 400, "log10_per_second": {"r²SCAN+rVV10": 0.0, "HSE06-D3(BJ)": 1.2, "rev-vdW-DF2": 3.1, "RPBE": 2.1}, "spread_in_decades": 3.1}, {"celsius": 600, "log10_per_second": {"r²SCAN+rVV10": 3.0, "HSE06-D3(BJ)": 3.9, "rev-vdW-DF2": 5.4, "RPBE": 4.6}, "spread_in_decades": 2.4}, {"celsius": 800, "log10_per_second": {"r²SCAN+rVV10": 4.9, "HSE06-D3(BJ)": 5.7, "rev-vdW-DF2": 6.8, "RPBE": 6.2}, "spread_in_decades": 1.9}, {"celsius": 1000, "log10_per_second": {"r²SCAN+rVV10": 6.2, "HSE06-D3(BJ)": 6.8, "rev-vdW-DF2": 7.8, "RPBE": 7.3}, "spread_in_decades": 1.6}]}]}, "notes": ["Where two minima follow each other on the path, the saddle between them wasn't located. They can differ in conformation or in bonding.", "In the potential, 3 of the 13 paths that were found reached the product with no saddle.", "HSE06-D3(BJ)'s values are less sure, since the program warned of the surface before the step, the path's start, the saddle, intermediate 1 and the path's end (dispersion reference change)."], "states": {"about": "All of these are r²SCAN+rVV10's, unless a key names another method. An atom's number is its place in the cell, and a bonded neighbour is any atom within about 1.3 times the sum of the covalent radii, which at a saddle can be a mere contact. Energies count from the surface before the step, with any arriving gas far away. An imaginary wavenumber is from DFT's curvature along a direction that the optimiser's model gave, so its size is a lower limit. Stiff vibrations are the harmonic ones above 1300 cm⁻¹, of the atoms around the reacting bonds alone. Bader's charges are left out where their basins were doubtful, and on a slab with covalent bonds between like atoms, where their signs can mislead. Löwdin's are on another scale, and are too positive by the electrons that their orbitals miss, as their mean shows. Atoms' moments are Hirshfeld's. A slab's gap and edges are those of the whole thin slab at its k-points, surface states and underside included, so they aren't the material's own. Those points omit Γ, so they can overstate even the slab's gap, and serve only to compare states. Where a molecule has no bound empty level, its LUMO is a state of its box. The dipole is the whole cell's, and is positive where its positive end is on top.", "in_order": [{"state": "the surface before the step", "is": "a minimum", "bonded_neighbours_Å": {"Si10": "Si22 2.33, Si26 2.33, Si9 2.34", "Si11": "Si12 2.34, Si23 2.39, Si27 2.39"}, "loewdin_charges_e": {"Si10": 0.24, "Si11": -0.12, "mean of all atoms": 0.04}, "gap_eV": {"r²SCAN+rVV10": 0.58, "HSE06-D3(BJ)": 0.96}, "band_edges_from_the_vacuum_eV": {"r²SCAN+rVV10": {"highest_filled": -5.34, "lowest_empty": -4.76}, "HSE06-D3(BJ)": {"highest_filled": -5.51, "lowest_empty": -4.55}}, "dipole_e_Å": -0.33}, {"state": "the arriving gas", "is": "a molecule of Si₂H₆", "lengths_Å": {"Si146–H147": 1.48}, "stiff_vibrations_per_cm": [2209, 2214, 2215, 2216, 2224, 2225], "bonded_neighbours_Å": {"Si146": "H149 1.48, H148 1.48, H147 1.48, Si145 2.34", "H147": "Si146 1.48"}, "loewdin_charges_e": {"Si146": 0.4, "H147": -0.07, "mean of all atoms": 0.05}, "homo_lumo_gap_eV": {"r²SCAN+rVV10": 7.19, "HSE06-D3(BJ)": 7.45}}, {"state": "the path's start", "is": "a minimum", "energy_eV": -0.63, "lengths_Å": {"Si146–Si11": 4.0, "H147–Si10": 1.79, "Si146–H147": 1.56}, "stiff_vibrations_per_cm": [1829, 2211, 2219, 2227, 2229, 2249], "bonded_neighbours_Å": {"Si10": "H147 1.79, Si22 2.35, Si26 2.35, Si9 2.40", "Si11": "Si12 2.34, Si27 2.38, Si23 2.39", "Si146": "H148 1.48, H149 1.48, H147 1.56, Si145 2.34", "H147": "Si146 1.56, Si10 1.79"}, "loewdin_charges_e": {"Si10": 0.24, "Si11": -0.17, "Si146": 0.5, "H147": -0.08, "mean of all atoms": 0.04}, "gap_eV": {"r²SCAN+rVV10": 0.6, "HSE06-D3(BJ)": 0.98}, "dipole_e_Å": 0.04}, {"state": "the saddle", "is": "a saddle", "energy_eV": -0.61, "lengths_Å": {"Si146–Si11": 3.57, "H147–Si10": 1.77, "Si146–H147": 1.58}, "angles_deg": {"H147–Si146–Si11": 144, "Si146–H147–Si10": 123}, "imaginary_wavenumber_per_cm": 52, "stiff_vibrations_per_cm": [1675, 2209, 2220, 2226, 2235, 2265], "bonded_neighbours_Å": {"Si10": "H147 1.77, Si26 2.36, Si22 2.36, Si9 2.40", "Si11": "Si12 2.35, Si27 2.39, Si23 2.39", "Si146": "H148 1.47, H149 1.48, H147 1.58, Si145 2.34", "H147": "Si146 1.58, Si10 1.77"}, "loewdin_charges_e": {"Si10": 0.25, "Si11": -0.18, "Si146": 0.48, "H147": -0.07, "mean of all atoms": 0.04}, "gap_eV": {"r²SCAN+rVV10": 0.6, "HSE06-D3(BJ)": 0.98}, "dipole_e_Å": 0.0}, {"state": "intermediate 1", "is": "a minimum", "energy_eV": -2.04, "lengths_Å": {"Si146–Si11": 2.34, "H147–Si10": 1.5, "Si146–H147": 4.03}, "stiff_vibrations_per_cm": [1767, 2135, 2192, 2207, 2219, 2253], "bonded_neighbours_Å": {"Si10": "H147 1.50, Si22 2.37, Si26 2.37, Si9 2.45", "Si11": "Si146 2.34, Si27 2.35, Si23 2.36, Si12 2.38", "Si146": "H148 1.49, H149 1.49, Si11 2.34, Si145 2.36", "H147": "Si10 1.50"}, "loewdin_charges_e": {"Si10": 0.15, "Si11": 0.03, "Si146": 0.27, "H147": -0.06, "mean of all atoms": 0.04}, "gap_eV": {"r²SCAN+rVV10": 0.19, "HSE06-D3(BJ)": 0.49}, "dipole_e_Å": 0.1, "other_bonds_since_the_reactants": "Si15–H150 formed"}, {"state": "the path's end", "is": "a minimum", "energy_eV": -2.36, "lengths_Å": {"Si146–Si11": 2.34, "H147–Si10": 1.49, "Si146–H147": 4.04}, "stiff_vibrations_per_cm": [1782, 2150, 2181, 2187, 2207, 2218], "bonded_neighbours_Å": {"Si10": "H147 1.49, Si22 2.36, Si26 2.36, Si9 2.40", "Si11": "Si146 2.34, Si27 2.36, Si23 2.37, Si12 2.39", "Si146": "H149 1.49, H148 1.49, Si11 2.34, Si145 2.35", "H147": "Si10 1.49"}, "loewdin_charges_e": {"Si10": 0.15, "Si11": 0.03, "Si146": 0.27, "H147": -0.05, "mean of all atoms": 0.04}, "moments_muB": {"cell": 0.0, "Si12": -0.57, "Si9": 0.57}, "gap_eV": {"r²SCAN+rVV10": 0.59, "HSE06-D3(BJ)": 0.93}, "dipole_e_Å": 0.06, "other_bonds_since_the_reactants": "Si15–H150 formed"}]}, "structures": {"about": "Positions in Å of the reacting groups and the atoms that hold them, with the vacuum along +z. The slab is periodic in its plane, so two bonded atoms may be printed a cell apart. The minima and saddles are r²SCAN+rVV10's.", "the path's start": "Si9 0.59 7.69 15.32; Si10 2.91 7.69 14.69; Si11 8.34 7.69 15.25; Si12 10.57 7.69 14.53; Si15 8.68 11.53 14.53; Si22 3.71 5.68 13.78; Si23 7.79 5.87 13.80; Si26 3.72 9.70 13.79; Si27 7.80 9.50 13.79; Si145 5.88 9.47 17.61; Si146 4.83 7.44 17.15; H147 3.52 7.78 16.37; H148 5.56 6.48 16.29; H149 4.29 6.75 18.35; H150 6.22 10.19 16.36; H151 4.95 10.28 18.43; H152 7.11 9.18 18.39", "the saddle": "Si9 0.58 7.69 15.33; Si10 2.91 7.69 14.72; Si11 8.37 7.69 15.26; Si12 10.59 7.69 14.53; Si15 8.68 11.53 14.53; Si22 3.70 5.68 13.77; Si23 7.80 5.88 13.81; Si26 3.72 9.69 13.78; Si27 7.80 9.50 13.80; Si145 5.86 9.70 17.51; Si146 5.10 7.64 16.70; H147 3.56 7.77 16.36; H148 5.67 7.15 15.43; H149 5.08 6.55 17.71; H150 6.25 10.58 16.39; H151 4.78 10.33 18.31; H152 7.03 9.41 18.38", "the path's end": "Si9 0.81 7.69 14.94; Si10 3.21 7.69 14.97; Si11 8.48 7.72 14.96; Si12 10.87 7.71 14.87; Si15 8.67 11.52 14.71; Si22 3.73 5.71 13.80; Si23 7.78 5.80 13.78; Si26 3.74 9.67 13.80; Si27 7.83 9.59 13.67; Si145 7.01 10.43 17.12; Si146 7.65 8.17 17.10; H147 3.70 7.69 16.38; H148 6.38 7.44 17.40; H149 8.62 7.92 18.20; H150 8.06 11.33 16.39; H151 5.76 10.68 16.36; H152 6.95 11.10 18.45"}, "notes_on_the_results": {"doubts": ["A further relaxation, which began with an unpaired electron on each lone dangling bond, lowered the path's end by 0.28 eV in r²SCAN+rVV10, and the values use that form. The way to it wasn't calculated, and any other state with two such bonds may be too high by about as much.", "At the saddle none of the step's own bonds is clearly forming or breaking: each is either well beyond a bond's length or little changed by the unstable mode, in which H149 moves most. So it's either a very loose saddle or that of another motion on the way, such as a group's turning. Values that rest on it are this path's, and a better path may lie lower."]}, "run_times": ["relaxations with the learned potential PET-MAD and D3(BJ) (144 atoms): 34 s on 8 vCPUs (AMD EPYC).", "r²SCAN+rVV10 relaxation in our DFT code, with the learned potential PET-MAD choosing the steps, 7 runs (144 to 155 atoms): 44 to 925 s each on 16 vCPUs (AMD EPYC, Intel Xeon).", "r²SCAN+rVV10 single point in our DFT code, with a search for lower electronic states, 10 runs (144 to 152 atoms): 110 to 345 s each on 16 vCPUs (AMD EPYC).", "search for the step's paths with the learned potential PET-MAD and D3(BJ) (152 atoms): 1,160 s on 16 vCPUs (Intel Xeon).", "r²SCAN+rVV10 relaxation of a molecule in our DFT code, with the learned potential PET-MAD choosing the steps (8 atoms): 16 s on 8 vCPUs (AMD EPYC).", "r²SCAN+rVV10 single point of a molecule in our DFT code, with a search for lower electronic states (8 atoms): 25 s on 8 vCPUs (AMD EPYC).", "r²SCAN+rVV10 search for saddles and their ends in our DFT code, with the learned potential PET-MAD choosing the steps (152 atoms): 2,653 s on 16 vCPUs (AMD EPYC).", "rev-vdW-DF2 single point of a molecule in our DFT code, with a search for lower electronic states (8 atoms): 11 s on 8 vCPUs (AMD EPYC).", "RPBE single point of a molecule in our DFT code, with a search for lower electronic states (8 atoms): 6 s on 8 vCPUs (AMD EPYC).", "HSE06-D3(BJ) single point of a molecule in our DFT code, with a search for lower electronic states (8 atoms): 13 s on 8 vCPUs (AMD EPYC).", "rev-vdW-DF2 single point in our DFT code, with a search for lower electronic states (144 atoms): 59 s on 16 vCPUs (AMD EPYC).", "RPBE single point in our DFT code, with a search for lower electronic states (144 atoms): 51 s on 16 vCPUs (AMD EPYC).", "HSE06-D3(BJ) single point in our DFT code, with a search for lower electronic states (144 atoms): 22 s on one H200.", "rev-vdW-DF2 single points on 4 structures in our DFT code, with a search for lower electronic states (152 atoms): 592 s on 16 vCPUs (AMD EPYC).", "RPBE single points on 4 structures in our DFT code, with a search for lower electronic states (152 atoms): 712 s on 16 vCPUs (Intel Xeon).", "HSE06-D3(BJ) single points on 4 structures in our DFT code, with a search for lower electronic states (152 atoms): 4,138 s on 16 vCPUs (Intel Xeon).", "r²SCAN+rVV10 force constants by finite differences in our DFT code, 5 runs (144 to 152 atoms): 567 to 3,817 s each on 16 vCPUs (AMD EPYC, Intel Xeon).", "r²SCAN+rVV10 force constants by finite differences in our DFT code (8 atoms): 80 s on 8 vCPUs (AMD EPYC)."]}